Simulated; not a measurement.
{"material": "amorphous SiO₂/largely crystalline HfO₂ with an oxide layer of 50% P and 50% Y", "family": "dipole layers between amorphous silica and largely crystalline hafnia", "design": {"dopant": "P", "codopant": "Y", "share": 50}, "added_cations_1e14_per_cm2": {"P": 3.63, "Y": 3.63}, "method": "Learned potentials made this structure. NEP89 quenched the two films, and PET-MAD relaxed them, and then, with every mass set to 25 u, melted the middle of the stack at 5000 K, held it at 3200 K for 4.5 ps, cooled it to 1400 K in 9 ps and then to 100 K, and relaxed it. r²SCAN at 500 eV (PAW, Γ point, dipole correction) then relaxed it for up to 12 steps, towards 0.12 eV/Å. Atoms tagged 0 stayed where the potentials put them, and those tagged 2 moved as one body. A threshold shift is the vacuum step of a blank, which is the same stack with a layer of HfO₂, less this stack's. In trials with P alone, no chain of bonds joined the silica to the hafnia in 3 of 16 cells. The shift of such a cell is that of two separate faces with the oxide between them, and not of a bonded gate stack.", "check_against_measurements": "This method missed its check: for six elements, differences between mean shifts were 0.32 V off, where 0.25 was allowed and predicting no change gives 0.44. That supports a large change's direction, and not its size. The other quantities are unchecked. No measured shift was compared for P. Measured with Y alone, in other stacks: −0.14 V for 0.1 nm of its oxide, and −0.22 V for 0.7 nm (Zheng et al., IEEE Transactions on Electron Devices, 2022).", "limits": "There is no silicon channel, gate metal or fixed charge, and the layer was put at the interface by hand. The potentials have no explicit long-range electrostatics. PET-MAD's energies favour large dipoles more than r²SCAN's do, so it probably exaggerates differences between layers. The slab's free faces can set its gap.", "note": "This is one small glass. Its step scatters by about 0.8 V from glass to glass, so only the mean of many is a prediction. A state's shares are as the DFT code divides it among the atoms, and another division would give other shares.", "caution": "Some of these results are doubtful; see the notes after them.", "zero_of_the_shifts": "The blank only adds HfO₂ to HfO₂, which should shift nothing, yet its vacuum step lies 0.26 ± 0.05 V from that of the stack with no layer, for an unknown cause. So the zero of these shifts is unsure by about that much, and those from the blank were mostly more negative than the measured ones.", "threshold_shift_of_all_cells_V": {"mean": -0.352, "standard_error": 0.103, "cells": 126, "mean_from_the_stack_with_no_layer": -0.091}, "r2SCAN": {"vacuum_step_hafnia_less_silica_eV": -0.84, "slab_gap_eV": 4.096, "highest_filled_state_shares": {"O": 0.95, "Si": 0.0, "Hf": 0.04, "P": 0.01, "Y": 0.0}, "lowest_empty_state_shares": {"O": 0.39, "Si": 0.0, "Hf": 0.6, "P": 0.0, "Y": 0.0}, "threshold_shift_V": -0.076, "largest_force_left_eV_per_angstrom": 0.099, "dopants": {"P": {"effective_coordination_number": 3.91, "oxygen_bond_angstrom": 1.54, "share_of_its_oxygens_on_Si": 0.27, "share_of_its_oxygens_on_Hf": 0.2}, "Y": {"effective_coordination_number": 5.6, "oxygen_bond_angstrom": 2.263, "share_of_its_oxygens_on_Si": 0.0, "share_of_its_oxygens_on_Hf": 0.7}}, "Si_O_Si_bridges": 45, "oxygens_on_one_Si": 6, "O_O_bonds": 0}, "structure_from_the_learned_potentials": {"cell_angstrom": [10.5, 10.5, 30.0], "elements": "O O O O O O O O O O Si O O Si O Si O Si Si Si O O Si O Si Si O O O O O O O O O Si Si Si Si O O O O Si Si Si Si O O O O O O Si O Si Si Si O Si Si O O O Si O O O O O O O O O Hf O O Hf O O O O Hf Hf O Hf Hf O O O O O O O Hf Hf Hf O O O Hf O O O O Hf O O O O O Hf Hf O O O O Hf O O O Hf Hf O O Hf Hf O O O Hf O Hf O O Hf Hf O Hf O Hf O O O P Y O O O O O O O P O Y O O Y Y P O O O O P O O", "tags": "111111010110011001101100110001111110100000001100101011010100010101000000212212122222111121121111122112211112221212222211212122112222211111212211111111111111111111111111", "positions_angstrom": [[2.045, 4.869, 11.879], [3.032, 8.104, 16.325], [9.813, 10.408, 11.094], [1.509, 0.419, 9.877], [10.041, 4.795, 11.139], [0.196, 3.683, 13.569], [4.453, 9.65, 6.918], [9.901, 1.075, 13.605], [8.537, 1.467, 6.47], [8.606, 6.877, 11.252], [3.498, 5.187, 11.184], [7.376, 3.233, 5.157], [0.946, 4.693, 7.159], [4.088, 2.59, 12.32], [5.808, 10.484, 10.693], [6.876, 3.673, 9.08], [5.668, 2.308, 6.682], [6.133, 0.304, 12.259], [1.77, 1.947, 10.329], [7.638, 4.477, 6.198], [7.574, 4.692, 10.131], [6.951, 2.126, 9.597], [7.037, 1.801, 5.942], [3.736, 7.984, 8.977], [0.016, 2.324, 14.485], [0.002, 10.329, 9.653], [4.227, 7.091, 6.571], [0.634, 2.072, 6.75], [2.06, 8.692, 7.052], [8.842, 9.068, 12.942], [4.501, 4.062, 11.804], [3.331, 5.343, 9.54], [7.662, 0.778, 12.388], [0.735, 2.511, 11.432], [10.434, 6.269, 16.01], [10.15, 5.696, 7.182], [8.526, 7.497, 12.79], [1.544, 3.213, 7.488], [5.978, 0.838, 9.329], [6.539, 0.26, 5.565], [0.088, 8.867, 8.884], [5.784, 6.479, 8.547], [7.687, 3.846, 7.696], [4.573, 2.698, 7.808], [5.823, 8.217, 14.142], [4.418, 6.615, 9.499], [0.469, 8.68, 7.302], [9.09, 5.178, 6.057], [4.464, 6.567, 11.164], [5.279, 3.87, 8.722], [5.764, 9.56, 13.219], [10.352, 9.984, 6.526], [3.177, 1.971, 11.14], [9.115, 0.111, 12.547], [9.738, 0.863, 8.657], [0.628, 4.015, 12.027], [5.798, 6.813, 6.94], [8.949, 5.583, 10.248], [4.536, 1.378, 8.764], [9.944, 0.983, 7.056], [3.575, 8.362, 7.388], [6.081, 8.403, 15.709], [6.461, 5.6, 6.111], [3.709, 0.664, 15.221], [6.073, 9.755, 6.781], [5.3, 1.625, 12.653], [9.519, 5.755, 8.676], [6.605, 8.215, 6.629], [3.15, 3.108, 7.147], [6.627, 10.364, 8.197], [1.504, 2.949, 9.076], [10.481, 7.232, 6.785], [4.688, 1.292, 23.026], [8.546, 7.981, 17.229], [1.186, 8.013, 24.416], [1.183, 9.267, 22.832], [1.296, 9.342, 19.834], [6.434, 5.428, 23.315], [6.297, 5.602, 21.205], [1.188, 6.541, 23.028], [6.434, 4.054, 24.785], [8.182, 9.269, 22.833], [9.935, 5.43, 23.315], [4.687, 2.761, 24.417], [3.365, 7.952, 20.616], [8.198, 1.21, 20.347], [2.453, 8.028, 18.426], [1.15, 3.983, 18.536], [8.185, 6.544, 23.025], [9.049, 4.697, 18.193], [0.628, 8.17, 17.669], [1.188, 4.016, 22.836], [4.667, 4.237, 19.457], [6.56, 10.352, 21.156], [1.292, 4.403, 20.48], [1.126, 7.852, 21.135], [1.214, 0.854, 20.32], [2.937, 1.614, 24.843], [2.935, 4.055, 24.794], [2.351, 2.621, 20.641], [9.811, 6.586, 18.076], [9.93, 1.615, 24.843], [2.937, 6.865, 24.843], [8.338, 6.861, 19.531], [6.749, 2.652, 20.727], [4.604, 6.295, 20.296], [8.535, 9.808, 19.428], [6.435, 9.305, 24.791], [8.186, 1.297, 23.017], [4.685, 6.544, 23.024], [2.966, 0.13, 21.265], [9.933, 0.179, 23.316], [4.695, 2.81, 20.76], [6.434, 6.862, 24.842], [9.935, 6.865, 24.841], [4.691, 9.268, 22.83], [4.682, 4.016, 22.834], [2.935, 0.179, 23.315], [2.92, 5.412, 21.21], [9.958, 0.516, 21.255], [1.184, 1.292, 23.032], [4.61, 9.733, 20.441], [4.687, 8.013, 24.415], [9.773, 8.015, 21.38], [2.936, 9.306, 24.784], [8.185, 2.763, 24.412], [10.08, 2.963, 17.956], [10.081, 5.175, 21.24], [8.185, 4.021, 22.83], [6.44, 1.612, 24.84], [8.184, 8.013, 24.416], [9.934, 4.056, 24.787], [6.438, 0.176, 23.315], [3.366, 2.81, 16.349], [1.028, 6.567, 19.525], [6.626, 7.914, 17.59], [7.964, 8.475, 20.719], [5.907, 8.073, 19.775], [1.185, 2.765, 24.42], [0.557, 1.07, 18.393], [2.936, 5.427, 23.32], [9.93, 9.306, 24.788], [6.153, 6.064, 17.475], [3.658, 6.412, 18.476], [0.167, 7.298, 14.916], [9.866, 9.837, 17.246], [3.468, 5.738, 15.546], [10.443, 8.75, 15.216], [9.79, 6.827, 13.671], [6.162, 1.977, 16.727], [3.379, 2.817, 13.792], [6.363, 10.274, 17.762], [1.718, 7.136, 14.381], [3.143, 7.156, 15.15], [1.512, 1.741, 14.915], [4.361, 0.788, 17.389], [4.219, 7.622, 14.092], [9.902, 2.651, 15.93], [4.464, 4.785, 17.262], [8.135, 4.631, 20.358], [3.025, 2.0, 15.078], [3.793, 9.529, 18.534], [7.028, 7.29, 13.45], [9.558, 2.755, 20.028], [8.122, 1.621, 18.252], [7.214, 0.946, 17.14], [8.169, 0.357, 16.132], [4.652, 1.225, 19.592]]}, "structure_after_r2SCAN": {"cell_angstrom": [10.5, 10.5, 30.0], "elements": "O O O O O O O O O O Si O O Si O Si O Si Si Si O O Si O Si Si O O O O O O O O O Si Si Si Si O O O O Si Si Si Si O O O O O O Si O Si Si Si O Si Si O O O Si O O O O O O O O O Hf O O Hf O O O O Hf Hf O Hf Hf O O O O O O O Hf Hf Hf O O O Hf O O O O Hf O O O O O Hf Hf O O O O Hf O O O Hf Hf O O Hf Hf O O O Hf O Hf O O Hf Hf O Hf O Hf O O O P Y O O O O O O O P O Y O O Y Y P O O O O P O O", "tags": "111111010110011001101100110001111110100000001100101011010100010101000000212212122222111121121111122112211112221212222211212122112222211111212211111111111111111111111111", "positions_angstrom": [[2.035, 4.832, 11.766], [2.974, 7.843, 15.847], [9.747, 10.324, 11.026], [1.499, 0.381, 9.843], [10.018, 4.764, 11.063], [0.137, 3.683, 13.437], [4.453, 9.65, 6.918], [9.989, 0.984, 13.414], [8.537, 1.467, 6.47], [8.594, 6.926, 11.046], [3.491, 5.136, 11.097], [7.376, 3.233, 5.157], [0.946, 4.693, 7.159], [4.059, 2.528, 12.216], [5.8, 10.472, 10.675], [6.876, 3.673, 9.08], [5.668, 2.308, 6.682], [6.122, 0.288, 12.238], [1.778, 1.904, 10.282], [7.638, 4.477, 6.198], [7.555, 4.687, 10.126], [6.952, 2.124, 9.591], [7.037, 1.801, 5.942], [3.736, 7.984, 8.977], [-0.104, 2.304, 14.28], [-0.009, 10.312, 9.632], [4.227, 7.091, 6.571], [0.634, 2.072, 6.75], [2.06, 8.692, 7.052], [8.758, 9.009, 12.87], [4.482, 4.003, 11.722], [3.315, 5.334, 9.456], [7.648, 0.771, 12.366], [0.757, 2.468, 11.385], [10.617, 6.05, 15.571], [10.15, 5.696, 7.182], [8.495, 7.452, 12.597], [1.544, 3.213, 7.488], [5.978, 0.838, 9.329], [6.539, 0.26, 5.565], [0.088, 8.867, 8.884], [5.784, 6.479, 8.547], [7.687, 3.846, 7.696], [4.573, 2.698, 7.808], [5.793, 8.063, 13.885], [4.406, 6.6, 9.467], [0.469, 8.68, 7.302], [9.09, 5.178, 6.057], [4.462, 6.503, 11.114], [5.279, 3.87, 8.722], [5.765, 9.512, 13.143], [10.352, 9.984, 6.526], [3.215, 1.895, 11.009], [9.074, 0.039, 12.475], [9.738, 0.863, 8.657], [0.622, 3.993, 11.922], [5.798, 6.813, 6.94], [8.933, 5.568, 10.195], [4.536, 1.378, 8.764], [9.944, 0.983, 7.056], [3.575, 8.362, 7.388], [5.977, 8.107, 15.461], [6.461, 5.6, 6.111], [3.401, 0.464, 14.847], [6.073, 9.755, 6.781], [5.273, 1.602, 12.648], [9.519, 5.755, 8.676], [6.605, 8.215, 6.629], [3.15, 3.108, 7.147], [6.627, 10.364, 8.197], [1.504, 2.949, 9.076], [10.481, 7.232, 6.785], [4.744, 1.034, 22.469], [8.643, 7.68, 16.632], [1.242, 7.755, 23.858], [1.239, 9.009, 22.275], [1.363, 9.101, 19.331], [6.491, 5.17, 22.758], [6.361, 5.362, 20.667], [1.244, 6.283, 22.471], [6.49, 3.796, 24.228], [8.238, 9.011, 22.276], [9.991, 5.172, 22.758], [4.744, 2.503, 23.86], [3.414, 7.695, 20.091], [8.214, 0.949, 19.807], [2.52, 7.768, 17.922], [1.184, 3.739, 18.001], [8.241, 6.286, 22.468], [9.094, 4.48, 17.751], [0.659, 7.942, 17.25], [1.245, 3.758, 22.278], [4.718, 3.987, 18.942], [6.623, 10.097, 20.614], [1.349, 4.173, 19.931], [1.185, 7.595, 20.605], [1.27, 0.594, 19.8], [2.993, 1.356, 24.286], [2.991, 3.797, 24.237], [2.393, 2.37, 20.085], [9.886, 6.345, 17.57], [9.987, 1.357, 24.286], [2.994, 6.607, 24.286], [8.309, 6.686, 18.929], [6.77, 2.386, 20.19], [4.665, 6.041, 19.772], [8.577, 9.523, 18.888], [6.491, 9.047, 24.234], [8.242, 1.039, 22.46], [4.742, 6.286, 22.467], [3.04, -0.106, 20.722], [9.989, -0.079, 22.759], [4.72, 2.542, 20.217], [6.49, 6.605, 24.285], [9.992, 6.607, 24.284], [4.748, 9.01, 22.273], [4.739, 3.758, 22.277], [2.991, -0.079, 22.758], [2.982, 5.158, 20.67], [9.996, 0.255, 20.7], [1.241, 1.034, 22.475], [4.661, 9.482, 19.905], [4.743, 7.755, 23.858], [9.823, 7.717, 20.824], [2.992, 9.048, 24.227], [8.242, 2.505, 23.854], [10.081, 2.726, 17.518], [10.129, 4.932, 20.681], [8.242, 3.763, 22.272], [6.496, 1.354, 24.283], [8.241, 7.756, 23.859], [9.99, 3.799, 24.23], [6.494, -0.082, 22.758], [3.496, 2.575, 16.079], [1.123, 6.295, 19.009], [6.781, 7.585, 17.252], [8.018, 8.23, 20.219], [5.954, 7.815, 19.303], [1.242, 2.507, 23.862], [0.578, 0.836, 17.903], [2.992, 5.169, 22.763], [9.987, 9.048, 24.231], [6.29, 5.743, 17.096], [3.749, 6.175, 17.947], [0.28, 7.116, 14.5], [9.932, 9.587, 16.789], [3.542, 5.507, 15.035], [10.644, 8.57, 14.806], [9.783, 6.706, 13.342], [6.242, 1.619, 16.094], [3.15, 2.701, 13.57], [6.461, 9.999, 17.292], [1.769, 6.892, 13.857], [3.162, 6.918, 14.67], [1.346, 1.871, 14.978], [4.465, 0.474, 16.859], [4.222, 7.48, 13.667], [9.536, 2.567, 15.576], [4.574, 4.553, 16.769], [8.165, 4.377, 19.828], [2.879, 1.874, 14.863], [3.857, 9.259, 18.017], [6.991, 7.17, 13.176], [9.536, 2.508, 19.523], [8.15, 1.351, 17.722], [7.291, 0.637, 16.599], [8.248, 0.023, 15.613], [4.706, 0.967, 19.038]]}, "notes_on_the_results": {"known_limit": "The melt's height was fixed by an assumed volume for each oxide, mostly near its crystal's, so the added thickness largely repeats that input, and says little about which volumes suit a glass. Also, the blank's own HfO₂ opens about two Si–O–Si bridges a cell, and leaves about four more oxygens on one Si, so a gain in bridges against the blank needn't mean that a layer makes any. "}, "run_times": ["melt and quench of 2 cells with the learned potential PET-MAD, 64 runs (168 atoms): 2,067 to 4,628 s each on 4 vCPUs (AMD EPYC, Intel Xeon).", "r²SCAN relaxation, 128 runs (168 atoms): 126 to 1,154 s each on 16 vCPUs (AMD EPYC, Intel Xeon).", "HSE06 single point, 4 runs (168 atoms): 426 to 1,003 s each on 16 vCPUs (AMD EPYC, Intel Xeon)."]}